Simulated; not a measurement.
{"material": "amorphous Ti₀.₆Hf₀.₄O₁.₄₅N₀.₃₆ on 4H-SiC", "family": "amorphous insulators on GaN and silicon carbide", "design": {"channel": "4H-SiC", "host": "Ti", "guest": "Hf", "share": 0.4, "nitrogen": 0.2}, "what": "one periodic stack of amorphous Ti₀.₆Hf₀.₄O₁.₄₅N₀.₃₆ and 4H-SiC(0001), with two interfaces", "formula": "Hf14Ti21C120H24N14O61Si120", "method": "Quenched from the melt with the learned potential PET-MAD, and partly relaxed in r²SCAN with the channel's inner planes held. The barriers use this stack's line-up, HSE06 edges for the channel, and dielectric-dependent PBE0 edges for the vibrating glass. The channel is two mirrored halves, whose backs are capped with hydrogen and face each other across a gap.", "check_against_measurements": {"summary": "Barriers for holes were compared with 18 photoemission values from three groups, mostly of simple oxides on GaN. A change of insulator within one group's values was 0.63 eV off, against 1.03 eV for predicting no change, but among the metal oxides alone it was hardly better than predicting no change. Barriers for electrons failed the same check (1.6 eV off, no better than no change), and oxynitrides, the interface's own dipole and the other properties are unchecked.", "properties": {"barrier for holes": {"bar": "missed, with an error in a change of 0.63 eV, where 0.5 was allowed and predicting no change gives 1.03", "least_change_taken_as_resolved": "0.65 eV"}}, "failed": {"barrier for electrons": "an error in a change of 1.63 eV, against a bar of 0.50 and 1.60 for predicting no change"}}, "known_limit": "Against 12 measured cases on GaN and SiC, ten of this method's conduction edges were within about 0.8 eV, as often high as low. MgO's was about 3 eV too low, and that of an oxide of Al and Ti 1.5 eV too high. So a change in the barrier for electrons between insulators was no better than predicting none.", "caveats": ["By our own rule, a cell is partly crystallised if its cations' strongest Bragg peak is over half a perfect crystal's. Glassy ones have 0.15 to 0.4 of it, and some lie between.", "The hybrid's gaps of these glasses can miss those of real films by about 2 eV either way. Silica's is 9.9 eV against a measured 8.9 (Afanas'ev and Stesmans, 2000), and MgO's barriers on GaN are 2.3 eV for holes and 0.1 for electrons, against a measured 1.2 and 2.8 (Supardan and colleagues, 2019)."], "quench_ps": 14.1, "partly_crystallised": false, "strongest_bragg_peak_of_the_cations": 0.286, "barriers_ev": {"electrons": -0.581, "holes": 1.023}, "r2scan_gap_at_one_k_point_ev": 1.561, "largest_force_left_ev_angstrom": 0.353, "structure_from_learned_potential": {"lattice_angstrom": [[9.228, 5.328, 0.0], [-9.228, 5.328, 0.0], [0.0, 0.0, 43.369]], "sites_fractional": [["Si", 0.9993, 0.5027, 0.6326], ["Si", 0.1679, 0.8378, 0.6312], ["Si", 0.0009, 0.003, 0.6317], ["Si", 0.1659, 0.3374, 0.6331], ["Si", 0.3341, 0.6695, 0.6321], ["Si", 0.333, 0.1692, 0.6327], ["Si", 0.5018, 0.5017, 0.6327], ["Si", 0.6708, 0.8373, 0.6326], ["Si", 0.5037, 0.0038, 0.6324], ["Si", 0.6636, 0.333, 0.6324], ["Si", 0.8328, 0.6706, 0.6326], ["Si", 0.8349, 0.1717, 0.6328], ["C", 0.1668, 0.6688, 0.6178], ["C", 0.336, 0.0038, 0.6178], ["C", 0.1671, 0.1708, 0.6182], ["C", 0.3338, 0.5023, 0.6183], ["C", 0.5015, 0.8351, 0.6184], ["C", 0.499, 0.3344, 0.6176], ["C", 0.6667, 0.6689, 0.6176], ["C", 0.8354, 0.0053, 0.6179], ["C", 0.6689, 0.1698, 0.6175], ["C", 0.8323, 0.502, 0.6188], ["C", 0.0001, 0.8357, 0.6171], ["C", 0.0004, 0.3369, 0.6181], ["Si", 0.1666, 0.6668, 0.574], ["Si", 0.334, 0.0009, 0.5741], ["Si", 0.1668, 0.1676, 0.5742], ["Si", 0.3334, 0.5003, 0.5743], ["Si", 0.5002, 0.8333, 0.5743], ["Si", 0.4996, 0.3333, 0.5741], ["Si", 0.6665, 0.6669, 0.5741], ["Si", 0.8337, 0.0011, 0.5741], ["Si", 0.6671, 0.1673, 0.574], ["Si", 0.833, 0.5003, 0.5744], ["Si", 0.9997, 0.8336, 0.5738], ["Si", 0.9999, 0.3338, 0.5742], ["C", 0.1667, 0.5, 0.5594], ["C", 0.3333, 0.8333, 0.5594], ["C", 0.1667, 1.0, 0.5594], ["C", 0.3333, 0.3333, 0.5594], ["C", 0.5, 0.6667, 0.5594], ["C", 0.5, 0.1667, 0.5594], ["C", 0.6667, 0.5, 0.5594], ["C", 0.8333, 0.8333, 0.5594], ["C", 0.6667, 1.0, 0.5594], ["C", 0.8333, 0.3333, 0.5594], ["C", 0.0, 0.6667, 0.5594], ["C", 0.0, 0.1667, 0.5594], ["Si", 0.1667, 0.5, 0.5158], ["Si", 0.3333, 0.8333, 0.5158], ["Si", 0.1667, 1.0, 0.5158], ["Si", 0.3333, 0.3333, 0.5158], ["Si", 0.5, 0.6667, 0.5158], ["Si", 0.5, 0.1667, 0.5158], ["Si", 0.6667, 0.5, 0.5158], ["Si", 0.8333, 0.8333, 0.5158], ["Si", 0.6667, 1.0, 0.5158], ["Si", 0.8333, 0.3333, 0.5158], ["Si", 0.0, 0.6667, 0.5158], ["Si", 0.0, 0.1667, 0.5158], ["C", 0.1667, 0.6667, 0.5012], ["C", 0.3333, 0.0, 0.5012], ["C", 0.1667, 0.1667, 0.5012], ["C", 0.3333, 0.5, 0.5012], ["C", 0.5, 0.8333, 0.5012], ["C", 0.5, 0.3333, 0.5012], ["C", 0.6667, 0.6667, 0.5012], ["C", 0.8333, 0.0, 0.5012], ["C", 0.6667, 0.1667, 0.5012], ["C", 0.8333, 0.5, 0.5012], ["C", 0.0, 0.8333, 0.5012], ["C", 0.0, 0.3333, 0.5012], ["Si", 0.1667, 0.6667, 0.4577], ["Si", 0.3333, 0.0, 0.4577], ["Si", 0.1667, 0.1667, 0.4577], ["Si", 0.3333, 0.5, 0.4577], ["Si", 0.5, 0.8333, 0.4577], ["Si", 0.5, 0.3333, 0.4577], ["Si", 0.6667, 0.6667, 0.4577], ["Si", 0.8333, 0.0, 0.4577], ["Si", 0.6667, 0.1667, 0.4577], ["Si", 0.8333, 0.5, 0.4577], ["Si", 0.0, 0.8333, 0.4577], ["Si", 0.0, 0.3333, 0.4577], ["C", 1.0, 0.5, 0.4433], ["C", 0.1667, 0.8333, 0.4433], ["C", 0.0, 0.0, 0.4433], ["C", 0.1667, 0.3333, 0.4433], ["C", 0.3333, 0.6667, 0.4433], ["C", 0.3333, 0.1667, 0.4433], ["C", 0.5, 0.5, 0.4433], ["C", 0.6667, 0.8333, 0.4433], ["C", 0.5, 1.0, 0.4433], ["C", 0.6667, 0.3333, 0.4433], ["C", 0.8333, 0.6667, 0.4433], ["C", 0.8333, 0.1667, 0.4433], ["Si", 1.0, 0.5, 0.3997], ["Si", 0.1667, 0.8333, 0.3997], ["Si", 0.0, 0.0, 0.3997], ["Si", 0.1667, 0.3333, 0.3997], ["Si", 0.3333, 0.6667, 0.3997], ["Si", 0.3333, 0.1667, 0.3997], ["Si", 0.5, 0.5, 0.3997], ["Si", 0.6667, 0.8333, 0.3997], ["Si", 0.5, 1.0, 0.3997], ["Si", 0.6667, 0.3333, 0.3997], ["Si", 0.8333, 0.6667, 0.3997], ["Si", 0.8333, 0.1667, 0.3997], ["C", 0.1667, 0.6667, 0.3851], ["C", 0.3333, 0.0, 0.3851], ["C", 0.1667, 0.1667, 0.3851], ["C", 0.3333, 0.5, 0.3851], ["C", 0.5, 0.8333, 0.3851], ["C", 0.5, 0.3333, 0.3851], ["C", 0.6667, 0.6667, 0.3851], ["C", 0.8333, 0.0, 0.3851], ["C", 0.6667, 0.1667, 0.3851], ["C", 0.8333, 0.5, 0.3851], ["C", 0.0, 0.8333, 0.3851], ["C", 0.0, 0.3333, 0.3851], ["H", 0.1667, 0.6667, 0.3604], ["H", 0.3333, 0.0, 0.3604], ["H", 0.1667, 0.1667, 0.3604], ["H", 0.3333, 0.5, 0.3604], ["H", 0.5, 0.8333, 0.3604], ["H", 0.5, 0.3333, 0.3604], ["H", 0.6667, 0.6667, 0.3604], ["H", 0.8333, 0.0, 0.3604], ["H", 0.6667, 0.1667, 0.3604], ["H", 0.8333, 0.5, 0.3604], ["H", 0.0, 0.8333, 0.3604], ["H", 0.0, 0.3333, 0.3604], ["Si", 0.9997, 0.5028, 0.9995], ["Si", 0.1642, 0.8343, 0.9996], ["Si", 0.0014, 0.0025, 0.0003], ["Si", 0.1664, 0.3361, 0.9995], ["Si", 0.3317, 0.6714, 0.9991], ["Si", 0.3332, 0.1702, 0.9998], ["Si", 0.5029, 0.5067, 0.0003], ["Si", 0.6664, 0.8345, 0.9992], ["Si", 0.5014, 0.0053, 0.9982], ["Si", 0.6675, 0.3364, 0.9993], ["Si", 0.8351, 0.6718, 0.0001], ["Si", 0.8313, 0.1701, 0.9976], ["C", 0.1651, 0.6686, 0.0144], ["C", 0.3326, 0.0015, 0.0132], ["C", 0.167, 0.1698, 0.0143], ["C", 0.3341, 0.5043, 0.0135], ["C", 0.5001, 0.837, 0.0133], ["C", 0.5015, 0.3373, 0.0141], ["C", 0.6687, 0.6702, 0.0149], ["C", 0.8332, 0.0034, 0.0131], ["C", 0.6665, 0.1702, 0.014], ["C", 0.8333, 0.503, 0.0137], ["C", 0.0003, 0.8357, 0.015], ["C", 0.999, 0.3358, 0.0139], ["Si", 0.1663, 0.6668, 0.0579], ["Si", 0.3332, 0.0001, 0.0574], ["Si", 0.1666, 0.1672, 0.0579], ["Si", 0.3334, 0.5009, 0.0576], ["Si", 0.5, 0.8342, 0.0574], ["Si", 0.5005, 0.334, 0.0578], ["Si", 0.6672, 0.6674, 0.0581], ["Si", 0.8332, 0.0008, 0.0573], ["Si", 0.6667, 0.1673, 0.0575], ["Si", 0.8333, 0.5002, 0.0577], ["Si", 0.0001, 0.8336, 0.0582], ["Si", 0.9995, 0.3336, 0.0575], ["C", 0.1667, 0.5, 0.0724], ["C", 0.3333, 0.8333, 0.0724], ["C", 0.1667, 1.0, 0.0724], ["C", 0.3333, 0.3333, 0.0724], ["C", 0.5, 0.6667, 0.0724], ["C", 0.5, 0.1667, 0.0724], ["C", 0.6667, 0.5, 0.0724], ["C", 0.8333, 0.8333, 0.0724], ["C", 0.6667, 1.0, 0.0724], ["C", 0.8333, 0.3333, 0.0724], ["C", 0.0, 0.6667, 0.0724], ["C", 0.0, 0.1667, 0.0724], ["Si", 0.1667, 0.5, 0.1161], ["Si", 0.3333, 0.8333, 0.1161], ["Si", 0.1667, 1.0, 0.1161], ["Si", 0.3333, 0.3333, 0.1161], ["Si", 0.5, 0.6667, 0.1161], ["Si", 0.5, 0.1667, 0.1161], ["Si", 0.6667, 0.5, 0.1161], ["Si", 0.8333, 0.8333, 0.1161], ["Si", 0.6667, 1.0, 0.1161], ["Si", 0.8333, 0.3333, 0.1161], ["Si", 0.0, 0.6667, 0.1161], ["Si", 0.0, 0.1667, 0.1161], ["C", 0.1667, 0.6667, 0.1307], ["C", 0.3333, 0.0, 0.1307], ["C", 0.1667, 0.1667, 0.1307], ["C", 0.3333, 0.5, 0.1307], ["C", 0.5, 0.8333, 0.1307], ["C", 0.5, 0.3333, 0.1307], ["C", 0.6667, 0.6667, 0.1307], ["C", 0.8333, 0.0, 0.1307], ["C", 0.6667, 0.1667, 0.1307], ["C", 0.8333, 0.5, 0.1307], ["C", 0.0, 0.8333, 0.1307], ["C", 0.0, 0.3333, 0.1307], ["Si", 0.1667, 0.6667, 0.1742], ["Si", 0.3333, 0.0, 0.1742], ["Si", 0.1667, 0.1667, 0.1742], ["Si", 0.3333, 0.5, 0.1742], ["Si", 0.5, 0.8333, 0.1742], ["Si", 0.5, 0.3333, 0.1742], ["Si", 0.6667, 0.6667, 0.1742], ["Si", 0.8333, 0.0, 0.1742], ["Si", 0.6667, 0.1667, 0.1742], ["Si", 0.8333, 0.5, 0.1742], ["Si", 0.0, 0.8333, 0.1742], ["Si", 0.0, 0.3333, 0.1742], ["C", 1.0, 0.5, 0.1886], ["C", 0.1667, 0.8333, 0.1886], ["C", 0.0, 0.0, 0.1886], ["C", 0.1667, 0.3333, 0.1886], ["C", 0.3333, 0.6667, 0.1886], ["C", 0.3333, 0.1667, 0.1886], ["C", 0.5, 0.5, 0.1886], ["C", 0.6667, 0.8333, 0.1886], ["C", 0.5, 1.0, 0.1886], ["C", 0.6667, 0.3333, 0.1886], ["C", 0.8333, 0.6667, 0.1886], ["C", 0.8333, 0.1667, 0.1886], ["Si", 1.0, 0.5, 0.2322], ["Si", 0.1667, 0.8333, 0.2322], ["Si", 0.0, 0.0, 0.2322], ["Si", 0.1667, 0.3333, 0.2322], ["Si", 0.3333, 0.6667, 0.2322], ["Si", 0.3333, 0.1667, 0.2322], ["Si", 0.5, 0.5, 0.2322], ["Si", 0.6667, 0.8333, 0.2322], ["Si", 0.5, 1.0, 0.2322], ["Si", 0.6667, 0.3333, 0.2322], ["Si", 0.8333, 0.6667, 0.2322], ["Si", 0.8333, 0.1667, 0.2322], ["C", 0.1667, 0.6667, 0.2468], ["C", 0.3333, 0.0, 0.2468], ["C", 0.1667, 0.1667, 0.2468], ["C", 0.3333, 0.5, 0.2468], ["C", 0.5, 0.8333, 0.2468], ["C", 0.5, 0.3333, 0.2468], ["C", 0.6667, 0.6667, 0.2468], ["C", 0.8333, 0.0, 0.2468], ["C", 0.6667, 0.1667, 0.2468], ["C", 0.8333, 0.5, 0.2468], ["C", 0.0, 0.8333, 0.2468], ["C", 0.0, 0.3333, 0.2468], ["H", 0.1667, 0.6667, 0.2714], ["H", 0.3333, 0.0, 0.2714], ["H", 0.1667, 0.1667, 0.2714], ["H", 0.3333, 0.5, 0.2714], ["H", 0.5, 0.8333, 0.2714], ["H", 0.5, 0.3333, 0.2714], ["H", 0.6667, 0.6667, 0.2714], ["H", 0.8333, 0.0, 0.2714], ["H", 0.6667, 0.1667, 0.2714], ["H", 0.8333, 0.5, 0.2714], ["H", 0.0, 0.8333, 0.2714], ["H", 0.0, 0.3333, 0.2714], ["O", 0.6686, 0.3425, 0.9602], ["O", 0.8366, 0.8308, 0.9137], ["O", 0.3158, 0.0973, 0.8499], ["Hf", 0.5959, 0.8241, 0.7533], ["Ti", 0.9187, 0.0918, 0.7594], ["Ti", 0.1674, 0.9953, 0.6927], ["O", 0.5467, 0.3792, 0.7774], ["O", 0.1475, 0.4981, 0.7189], ["Hf", 0.3995, 0.5333, 0.8711], ["Hf", 0.4189, 0.4749, 0.7698], ["Ti", 0.546, 0.3779, 0.6988], ["O", 0.0196, 0.6269, 0.8537], ["O", 0.3152, 0.6805, 0.9616], ["O", 0.5486, 0.2103, 0.7243], ["N", 0.4989, 0.4929, 0.6723], ["O", 0.1463, 0.5147, 0.909], ["O", 0.4829, 0.7225, 0.8444], ["O", 0.007, 0.5087, 0.671], ["N", 0.7965, 0.919, 0.8523], ["Ti", 0.6265, 0.4391, 0.8175], ["Ti", 0.1897, 0.6911, 0.934], ["N", 0.3169, 0.8573, 0.8423], ["N", 0.174, 0.7445, 0.7312], ["Hf", 0.6619, 0.1125, 0.7037], ["Hf", 0.1794, 0.086, 0.8123], ["Hf", 0.1051, 0.859, 0.758], ["O", 0.5243, 0.0123, 0.6695], ["O", 0.6605, 0.8148, 0.9619], ["O", 0.5975, 0.6571, 0.7883], ["O", 0.0989, 0.9677, 0.8979], ["N", 0.2104, 0.5107, 0.8495], ["O", 0.9317, 0.2273, 0.7884], ["Ti", 0.4615, 0.2708, 0.8674], ["Ti", 0.6634, 0.6943, 0.9317], ["Hf", 0.6543, 0.1452, 0.9287], ["O", 0.8399, 0.187, 0.6715], ["O", 0.0002, 0.8833, 0.72], ["N", 0.5967, 0.2641, 0.8383], ["Ti", 0.8211, 0.8185, 0.6954], ["Hf", 0.1469, 0.836, 0.8712], ["O", 0.5126, 0.0221, 0.9608], ["O", 0.0098, 0.9896, 0.9627], ["O", 0.1478, 0.8214, 0.9614], ["N", 0.1709, 0.8413, 0.6712], ["N", 0.3036, 0.0078, 0.7887], ["Ti", 0.1631, 0.6776, 0.6915], ["O", 0.608, 0.1588, 0.7778], ["O", 0.5352, 0.6775, 0.9026], ["O", 0.0363, 0.0193, 0.7763], ["Ti", 0.953, 0.6177, 0.8087], ["O", 0.9975, 0.5068, 0.9607], ["O", 0.0879, 0.1697, 0.8431], ["O", 0.706, 0.7509, 0.7273], ["O", 0.9181, 0.7405, 0.7825], ["Ti", 0.9911, 0.3283, 0.7036], ["O", 0.3196, 0.1603, 0.6709], ["Ti", 0.2507, 0.6517, 0.7571], ["O", 0.6128, 0.0255, 0.8303], ["O", 0.7615, 0.9362, 0.7842], ["N", 0.413, 0.6303, 0.7382], ["O", 0.3425, 0.1865, 0.9625], ["Ti", 0.9746, 0.0294, 0.8746], ["O", 0.5155, 0.5162, 0.9621], ["O", 0.8289, 0.3086, 0.725], ["Hf", 0.3405, 0.4995, 0.6994], ["O", 0.6938, 0.8491, 0.6698], ["O", 0.5253, 0.2193, 0.9053], ["O", 0.2692, 0.0348, 0.73], ["Ti", 0.9978, 0.8584, 0.9345], ["Ti", 0.6209, 0.9058, 0.8617], ["O", 0.6354, 0.0073, 0.8964], ["O", 0.9319, 0.3286, 0.8433], ["O", 0.8294, 0.6826, 0.6703], ["O", 0.2467, 0.5061, 0.7863], ["Hf", 0.0047, 0.3103, 0.9328], ["O", 0.3231, 0.6639, 0.6711], ["N", 0.8592, 0.3707, 0.9067], ["O", 0.2579, 0.2888, 0.7956], ["O", 0.3724, 0.3558, 0.8985], ["O", 0.6473, 0.322, 0.6701], ["O", 0.6971, 0.4844, 0.7252], ["O", 0.415, 0.7925, 0.7844], ["O", 0.0003, 0.6815, 0.9129], ["Ti", 0.8395, 0.5075, 0.9298], ["O", 0.0347, 0.895, 0.8367], ["O", 0.1598, 0.3351, 0.962], ["N", 0.4788, 0.4318, 0.8435], ["O", 0.7602, 0.0187, 0.7297], ["Hf", 0.1155, 0.3459, 0.8172], ["O", 0.0049, 0.9961, 0.6698], ["Ti", 0.0231, 0.4745, 0.8735], ["Ti", 0.4325, 0.0359, 0.8239], ["Hf", 0.7575, 0.2322, 0.8142], ["O", 0.0314, 0.2145, 0.7276], ["O", 0.4988, 0.9467, 0.7329], ["Hf", 0.4794, 0.3413, 0.935], ["O", 0.7764, 0.6168, 0.8316], ["O", 0.3917, 0.3745, 0.7267], ["O", 0.9838, 0.1664, 0.8998], ["O", 0.8415, 0.68, 0.9617], ["O", 0.6793, 0.5199, 0.9162], ["O", 0.1598, 0.3485, 0.6714], ["N", 0.811, 0.4322, 0.7924], ["Hf", 0.7979, 0.8003, 0.8117], ["Ti", 0.306, 0.7001, 0.8213], ["N", 0.826, 0.1789, 0.9583], ["Ti", 0.435, 0.056, 0.7525], ["Ti", 0.7004, 0.3633, 0.7541], ["N", 0.1324, 0.6706, 0.7924], ["O", 0.2748, 0.8189, 0.9043]]}, "structure_after_r2scan": {"lattice_angstrom": [[9.228, 5.328, 0.0], [-9.228, 5.328, 0.0], [0.0, 0.0, 43.369]], "sites_fractional": [["Si", 0.9974, 0.4999, 0.6326], ["Si", 0.1661, 0.8339, 0.6313], ["Si", 0.9995, 0.9999, 0.6312], ["Si", 0.1638, 0.333, 0.6332], ["Si", 0.3326, 0.6657, 0.6325], ["Si", 0.332, 0.166, 0.6321], ["Si", 0.5007, 0.4978, 0.6332], ["Si", 0.6686, 0.835, 0.6325], ["Si", 0.5021, 0.0008, 0.6323], ["Si", 0.6628, 0.3305, 0.6319], ["Si", 0.8315, 0.6687, 0.6325], ["Si", 0.8335, 0.1673, 0.6326], ["C", 0.166, 0.6659, 0.6179], ["C", 0.3344, 0.0005, 0.6178], ["C", 0.166, 0.1681, 0.618], ["C", 0.3325, 0.4991, 0.6187], ["C", 0.4994, 0.8321, 0.6185], ["C", 0.498, 0.3317, 0.6173], ["C", 0.6651, 0.6667, 0.6179], ["C", 0.8338, 0.0018, 0.6176], ["C", 0.6679, 0.167, 0.6175], ["C", 0.8313, 0.5002, 0.6188], ["C", 0.9992, 0.833, 0.6171], ["C", 0.9989, 0.334, 0.6183], ["Si", 0.1665, 0.6664, 0.574], ["Si", 0.3337, 0.0002, 0.574], ["Si", 0.1667, 0.1672, 0.5741], ["Si", 0.3333, 0.4997, 0.5745], ["Si", 0.4998, 0.8326, 0.5743], ["Si", 0.4994, 0.3329, 0.574], ["Si", 0.6661, 0.6665, 0.5743], ["Si", 0.8334, 0.0004, 0.574], ["Si", 0.667, 0.1667, 0.574], ["Si", 0.8329, 0.5, 0.5744], ["Si", 0.9996, 0.833, 0.5738], ["Si", 0.9996, 0.3333, 0.5742], ["C", 0.1667, 0.5, 0.5594], ["C", 0.3333, 0.8333, 0.5594], ["C", 0.1667, 1.0, 0.5594], ["C", 0.3333, 0.3333, 0.5594], ["C", 0.5, 0.6667, 0.5594], ["C", 0.5, 0.1667, 0.5594], ["C", 0.6667, 0.5, 0.5594], ["C", 0.8333, 0.8333, 0.5594], ["C", 0.6667, 1.0, 0.5594], ["C", 0.8333, 0.3333, 0.5594], ["C", 0.0, 0.6667, 0.5594], ["C", 0.0, 0.1667, 0.5594], ["Si", 0.1667, 0.5, 0.5158], ["Si", 0.3333, 0.8333, 0.5158], ["Si", 0.1667, 1.0, 0.5158], ["Si", 0.3333, 0.3333, 0.5158], ["Si", 0.5, 0.6667, 0.5158], ["Si", 0.5, 0.1667, 0.5158], ["Si", 0.6667, 0.5, 0.5158], ["Si", 0.8333, 0.8333, 0.5158], ["Si", 0.6667, 1.0, 0.5158], ["Si", 0.8333, 0.3333, 0.5158], ["Si", 0.0, 0.6667, 0.5158], ["Si", 0.0, 0.1667, 0.5158], ["C", 0.1667, 0.6667, 0.5012], ["C", 0.3333, 0.0, 0.5012], ["C", 0.1667, 0.1667, 0.5012], ["C", 0.3333, 0.5, 0.5012], ["C", 0.5, 0.8333, 0.5012], ["C", 0.5, 0.3333, 0.5012], ["C", 0.6667, 0.6667, 0.5012], ["C", 0.8333, 0.0, 0.5012], ["C", 0.6667, 0.1667, 0.5012], ["C", 0.8333, 0.5, 0.5012], ["C", 0.0, 0.8333, 0.5012], ["C", 0.0, 0.3333, 0.5012], ["Si", 0.1667, 0.6667, 0.4577], ["Si", 0.3333, 0.0, 0.4577], ["Si", 0.1667, 0.1667, 0.4577], ["Si", 0.3333, 0.5, 0.4577], ["Si", 0.5, 0.8333, 0.4577], ["Si", 0.5, 0.3333, 0.4577], ["Si", 0.6667, 0.6667, 0.4577], ["Si", 0.8333, 0.0, 0.4577], ["Si", 0.6667, 0.1667, 0.4577], ["Si", 0.8333, 0.5, 0.4577], ["Si", 0.0, 0.8333, 0.4577], ["Si", 0.0, 0.3333, 0.4577], ["C", 1.0, 0.5, 0.4433], ["C", 0.1667, 0.8333, 0.4433], ["C", 0.0, 0.0, 0.4433], ["C", 0.1667, 0.3333, 0.4433], ["C", 0.3333, 0.6667, 0.4433], ["C", 0.3333, 0.1667, 0.4433], ["C", 0.5, 0.5, 0.4433], ["C", 0.6667, 0.8333, 0.4433], ["C", 0.5, 1.0, 0.4433], ["C", 0.6667, 0.3333, 0.4433], ["C", 0.8333, 0.6667, 0.4433], ["C", 0.8333, 0.1667, 0.4433], ["Si", 1.0, 0.5, 0.3997], ["Si", 0.1667, 0.8333, 0.3997], ["Si", 0.0, 0.0, 0.3997], ["Si", 0.1667, 0.3333, 0.3997], ["Si", 0.3333, 0.6667, 0.3997], ["Si", 0.3333, 0.1667, 0.3997], ["Si", 0.5, 0.5, 0.3997], ["Si", 0.6667, 0.8333, 0.3997], ["Si", 0.5, 1.0, 0.3997], ["Si", 0.6667, 0.3333, 0.3997], ["Si", 0.8333, 0.6667, 0.3997], ["Si", 0.8333, 0.1667, 0.3997], ["C", 0.1667, 0.6667, 0.3851], ["C", 0.3333, 0.0, 0.3851], ["C", 0.1667, 0.1667, 0.3851], ["C", 0.3333, 0.5, 0.3851], ["C", 0.5, 0.8333, 0.3851], ["C", 0.5, 0.3333, 0.3851], ["C", 0.6667, 0.6667, 0.3851], ["C", 0.8333, 0.0, 0.3851], ["C", 0.6667, 0.1667, 0.3851], ["C", 0.8333, 0.5, 0.3851], ["C", 0.0, 0.8333, 0.3851], ["C", 0.0, 0.3333, 0.3851], ["H", 0.1667, 0.6667, 0.3604], ["H", 0.3333, 0.0, 0.3604], ["H", 0.1667, 0.1667, 0.3604], ["H", 0.3333, 0.5, 0.3604], ["H", 0.5, 0.8333, 0.3604], ["H", 0.5, 0.3333, 0.3604], ["H", 0.6667, 0.6667, 0.3604], ["H", 0.8333, 0.0, 0.3604], ["H", 0.6667, 0.1667, 0.3604], ["H", 0.8333, 0.5, 0.3604], ["H", 0.0, 0.8333, 0.3604], ["H", 0.0, 0.3333, 0.3604], ["Si", 0.9997, 0.4991, 0.9998], ["Si", 0.1647, 0.8307, 0.9996], ["Si", 0.0022, 0.999, 0.0004], ["Si", 0.1668, 0.3325, 0.0001], ["Si", 0.3315, 0.6673, 0.9993], ["Si", 0.3335, 0.1668, 0.0001], ["Si", 0.5028, 0.5024, 0.9998], ["Si", 0.666, 0.8298, 0.9989], ["Si", 0.5013, 0.0013, 0.9986], ["Si", 0.6682, 0.3327, 0.9998], ["Si", 0.8348, 0.6687, 0.0002], ["Si", 0.8313, 0.1653, 0.998], ["C", 0.1654, 0.6656, 0.0144], ["C", 0.3326, 0.9983, 0.0133], ["C", 0.1672, 0.1665, 0.0145], ["C", 0.3347, 0.5012, 0.0134], ["C", 0.5003, 0.8334, 0.0131], ["C", 0.5017, 0.3343, 0.0141], ["C", 0.668, 0.6666, 0.0147], ["C", 0.8332, 0.9988, 0.0129], ["C", 0.6667, 0.1667, 0.0142], ["C", 0.8337, 0.5004, 0.0137], ["C", 0.0007, 0.8326, 0.0149], ["C", 0.9992, 0.3325, 0.014], ["Si", 0.1663, 0.6664, 0.0579], ["Si", 0.3331, 0.9994, 0.0575], ["Si", 0.1665, 0.1665, 0.058], ["Si", 0.3337, 0.5004, 0.0576], ["Si", 0.5001, 0.8334, 0.0573], ["Si", 0.5005, 0.3336, 0.0578], ["Si", 0.667, 0.6667, 0.058], ["Si", 0.8331, 0.9998, 0.0573], ["Si", 0.6667, 0.1666, 0.0577], ["Si", 0.8333, 0.4999, 0.0578], ["Si", 0.0001, 0.8331, 0.0582], ["Si", 0.9995, 0.333, 0.0576], ["C", 0.1667, 0.5, 0.0724], ["C", 0.3333, 0.8333, 0.0724], ["C", 0.1667, 1.0, 0.0724], ["C", 0.3333, 0.3333, 0.0724], ["C", 0.5, 0.6667, 0.0724], ["C", 0.5, 0.1667, 0.0724], ["C", 0.6667, 0.5, 0.0724], ["C", 0.8333, 0.8333, 0.0724], ["C", 0.6667, 1.0, 0.0724], ["C", 0.8333, 0.3333, 0.0724], ["C", 0.0, 0.6667, 0.0724], ["C", 0.0, 0.1667, 0.0724], ["Si", 0.1667, 0.5, 0.1161], ["Si", 0.3333, 0.8333, 0.1161], ["Si", 0.1667, 1.0, 0.1161], ["Si", 0.3333, 0.3333, 0.1161], ["Si", 0.5, 0.6667, 0.1161], ["Si", 0.5, 0.1667, 0.1161], ["Si", 0.6667, 0.5, 0.1161], ["Si", 0.8333, 0.8333, 0.1161], ["Si", 0.6667, 1.0, 0.1161], ["Si", 0.8333, 0.3333, 0.1161], ["Si", 0.0, 0.6667, 0.1161], ["Si", 0.0, 0.1667, 0.1161], ["C", 0.1667, 0.6667, 0.1307], ["C", 0.3333, 0.0, 0.1307], ["C", 0.1667, 0.1667, 0.1307], ["C", 0.3333, 0.5, 0.1307], ["C", 0.5, 0.8333, 0.1307], ["C", 0.5, 0.3333, 0.1307], ["C", 0.6667, 0.6667, 0.1307], ["C", 0.8333, 0.0, 0.1307], ["C", 0.6667, 0.1667, 0.1307], ["C", 0.8333, 0.5, 0.1307], ["C", 0.0, 0.8333, 0.1307], ["C", 0.0, 0.3333, 0.1307], ["Si", 0.1667, 0.6667, 0.1742], ["Si", 0.3333, 0.0, 0.1742], ["Si", 0.1667, 0.1667, 0.1742], ["Si", 0.3333, 0.5, 0.1742], ["Si", 0.5, 0.8333, 0.1742], ["Si", 0.5, 0.3333, 0.1742], ["Si", 0.6667, 0.6667, 0.1742], ["Si", 0.8333, 0.0, 0.1742], ["Si", 0.6667, 0.1667, 0.1742], ["Si", 0.8333, 0.5, 0.1742], ["Si", 0.0, 0.8333, 0.1742], ["Si", 0.0, 0.3333, 0.1742], ["C", 1.0, 0.5, 0.1886], ["C", 0.1667, 0.8333, 0.1886], ["C", 0.0, 0.0, 0.1886], ["C", 0.1667, 0.3333, 0.1886], ["C", 0.3333, 0.6667, 0.1886], ["C", 0.3333, 0.1667, 0.1886], ["C", 0.5, 0.5, 0.1886], ["C", 0.6667, 0.8333, 0.1886], ["C", 0.5, 1.0, 0.1886], ["C", 0.6667, 0.3333, 0.1886], ["C", 0.8333, 0.6667, 0.1886], ["C", 0.8333, 0.1667, 0.1886], ["Si", 1.0, 0.5, 0.2322], ["Si", 0.1667, 0.8333, 0.2322], ["Si", 0.0, 0.0, 0.2322], ["Si", 0.1667, 0.3333, 0.2322], ["Si", 0.3333, 0.6667, 0.2322], ["Si", 0.3333, 0.1667, 0.2322], ["Si", 0.5, 0.5, 0.2322], ["Si", 0.6667, 0.8333, 0.2322], ["Si", 0.5, 1.0, 0.2322], ["Si", 0.6667, 0.3333, 0.2322], ["Si", 0.8333, 0.6667, 0.2322], ["Si", 0.8333, 0.1667, 0.2322], ["C", 0.1667, 0.6667, 0.2468], ["C", 0.3333, 0.0, 0.2468], ["C", 0.1667, 0.1667, 0.2468], ["C", 0.3333, 0.5, 0.2468], ["C", 0.5, 0.8333, 0.2468], ["C", 0.5, 0.3333, 0.2468], ["C", 0.6667, 0.6667, 0.2468], ["C", 0.8333, 0.0, 0.2468], ["C", 0.6667, 0.1667, 0.2468], ["C", 0.8333, 0.5, 0.2468], ["C", 0.0, 0.8333, 0.2468], ["C", 0.0, 0.3333, 0.2468], ["H", 0.1667, 0.6667, 0.2714], ["H", 0.3333, 0.0, 0.2714], ["H", 0.1667, 0.1667, 0.2714], ["H", 0.3333, 0.5, 0.2714], ["H", 0.5, 0.8333, 0.2714], ["H", 0.5, 0.3333, 0.2714], ["H", 0.6667, 0.6667, 0.2714], ["H", 0.8333, 0.0, 0.2714], ["H", 0.6667, 0.1667, 0.2714], ["H", 0.8333, 0.5, 0.2714], ["H", 0.0, 0.8333, 0.2714], ["H", 0.0, 0.3333, 0.2714], ["O", 0.6727, 0.3376, 0.9606], ["O", 0.8419, 0.8261, 0.9134], ["O", 0.3352, 0.0671, 0.846], ["Hf", 0.5855, 0.7873, 0.7549], ["Ti", 0.9103, 0.0617, 0.7605], ["Ti", 0.1633, 0.992, 0.6915], ["O", 0.5344, 0.3436, 0.7786], ["O", 0.133, 0.4767, 0.72], ["Hf", 0.3988, 0.5025, 0.8716], ["Hf", 0.4109, 0.4433, 0.7701], ["Ti", 0.5389, 0.359, 0.6981], ["O", 0.9987, 0.5836, 0.8544], ["O", 0.3137, 0.6707, 0.9616], ["O", 0.5415, 0.1788, 0.7236], ["N", 0.4958, 0.4829, 0.6727], ["O", 0.1382, 0.497, 0.9099], ["O", 0.4726, 0.6889, 0.8441], ["O", 0.0049, 0.5059, 0.671], ["N", 0.7958, 0.8968, 0.8528], ["Ti", 0.625, 0.4229, 0.8183], ["Ti", 0.1849, 0.6715, 0.9339], ["N", 0.2762, 0.7926, 0.8404], ["N", 0.1724, 0.7275, 0.7325], ["Hf", 0.6571, 0.0799, 0.704], ["Hf", 0.1892, 0.0597, 0.8142], ["Hf", 0.0915, 0.843, 0.7553], ["O", 0.5191, 0.0053, 0.6694], ["O", 0.6602, 0.8066, 0.9613], ["O", 0.5863, 0.626, 0.7853], ["O", 0.1009, 0.9476, 0.898], ["N", 0.2007, 0.4665, 0.852], ["O", 0.9215, 0.1954, 0.7888], ["Ti", 0.4683, 0.2394, 0.8664], ["Ti", 0.6694, 0.6875, 0.9316], ["Hf", 0.6529, 0.1237, 0.9286], ["O", 0.8377, 0.1729, 0.6714], ["O", 0.99, 0.8828, 0.7203], ["N", 0.6294, 0.2773, 0.8427], ["Ti", 0.81, 0.8114, 0.6957], ["Hf", 0.1275, 0.7949, 0.8724], ["O", 0.5113, 0.0128, 0.9611], ["O", 0.0138, 0.9852, 0.9626], ["O", 0.1461, 0.8132, 0.9613], ["N", 0.1667, 0.8342, 0.6717], ["N", 0.2795, 0.9627, 0.7851], ["Ti", 0.1594, 0.6695, 0.6913], ["O", 0.5842, 0.1181, 0.7797], ["O", 0.5494, 0.6723, 0.8992], ["O", 0.0128, 0.9763, 0.782], ["Ti", 0.943, 0.5743, 0.808], ["O", 0.9963, 0.5003, 0.9609], ["O", 0.0896, 0.1392, 0.8445], ["O", 0.6862, 0.7171, 0.7251], ["O", 0.9229, 0.7048, 0.7815], ["Ti", 0.9836, 0.3013, 0.7045], ["O", 0.3193, 0.1548, 0.6705], ["Ti", 0.2197, 0.6063, 0.7567], ["O", 0.5933, 0.993, 0.8349], ["O", 0.7509, 0.9068, 0.7854], ["N", 0.3925, 0.6016, 0.7405], ["O", 0.3431, 0.1799, 0.9627], ["Ti", 0.9706, 0.0052, 0.8772], ["O", 0.5182, 0.5083, 0.9615], ["O", 0.8193, 0.2733, 0.7251], ["Hf", 0.336, 0.484, 0.6997], ["O", 0.6867, 0.8485, 0.6701], ["O", 0.5272, 0.2009, 0.9063], ["O", 0.2616, 0.0187, 0.7281], ["Ti", 0.0037, 0.8497, 0.9361], ["Ti", 0.6171, 0.8659, 0.8654], ["O", 0.6407, 0.9814, 0.8982], ["O", 0.9215, 0.289, 0.8434], ["O", 0.8276, 0.6829, 0.6702], ["O", 0.2603, 0.4832, 0.7914], ["Hf", 0.0061, 0.2929, 0.9336], ["O", 0.3181, 0.6547, 0.6716], ["N", 0.8538, 0.3508, 0.9071], ["O", 0.2387, 0.2457, 0.7929], ["O", 0.3753, 0.3368, 0.899], ["O", 0.6461, 0.3198, 0.6694], ["O", 0.6843, 0.4534, 0.7265], ["O", 0.4102, 0.7862, 0.7895], ["O", 0.9984, 0.668, 0.913], ["Ti", 0.8375, 0.4897, 0.9302], ["O", 0.0313, 0.8669, 0.8374], ["O", 0.1612, 0.328, 0.9626], ["N", 0.4641, 0.3951, 0.842], ["O", 0.7585, 0.9844, 0.7299], ["Hf", 0.1061, 0.3064, 0.8179], ["O", 0.0037, 0.9936, 0.6692], ["Ti", 0.0083, 0.4358, 0.8734], ["Ti", 0.4048, 0.9358, 0.816], ["Hf", 0.7376, 0.1954, 0.8163], ["O", 0.0259, 0.1902, 0.7288], ["O", 0.497, 0.9174, 0.7328], ["Hf", 0.4844, 0.3291, 0.9352], ["O", 0.7757, 0.6022, 0.8297], ["O", 0.3834, 0.3531, 0.7253], ["O", 0.9847, 0.1495, 0.9007], ["O", 0.8414, 0.6768, 0.9615], ["O", 0.683, 0.5114, 0.9163], ["O", 0.1557, 0.3384, 0.6716], ["N", 0.7989, 0.3952, 0.7915], ["Hf", 0.8279, 0.7983, 0.8117], ["Ti", 0.2942, 0.6409, 0.8226], ["N", 0.8262, 0.1696, 0.9587], ["Ti", 0.4214, 0.0215, 0.7504], ["Ti", 0.6801, 0.3279, 0.7553], ["N", 0.1127, 0.5976, 0.7932], ["O", 0.2713, 0.7986, 0.9037]]}, "definitions": "The barrier for holes is the channel's valence edge less the insulator's, and that for electrons is the insulator's conduction edge less the channel's. By our own rule, the glass's valence edge passes over one filled level for every 20 anions, which in oxides usually puts it 0.2 to 0.7 eV under the highest, and with nitrogen can put it further. Its conduction edge passes over up to as many empty levels that are spread over fewer than ten atoms.", "run_times": ["r²SCAN and HSE06 on the channel's crystal (8 atoms): 8 s on 16 vCPUs (Intel Xeon).", "melt, quench and vibrations of the glass with PET-MAD, 6 runs (104 atoms): 2,111 to 2,262 s each on 4 vCPUs (AMD EPYC).", "r²SCAN relaxation of the glass in the DFT code, 6 runs (104 atoms): 177 to 877 s each on 16 vCPUs (AMD EPYC, Intel Xeon).", "levels of the glass in the DFT code, once with HSE06 and twice with dielectric-dependent PBE0, 6 runs (104 atoms): 385 to 1,168 s each on 16 vCPUs (AMD EPYC, Intel Xeon).", "melt and quench of the insulator on the channel with PET-MAD, 10 runs (278 atoms): 1,359 to 2,768 s each on 16 vCPUs (AMD EPYC).", "r²SCAN relaxation of the stack in the DFT code, 10 runs (374 atoms): 246 to 923 s each on 16 vCPUs (AMD EPYC, Intel Xeon)."]}